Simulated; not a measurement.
{"formula": "Y2CoIrAl4", "space_group": "Amm2", "property": "electric field gradients and quadrupole couplings", "method": {"name": "r²SCAN", "program": "dft", "known_error": "These runs use's own PAW data, which differ from the ground state's."}, "notes": ["The gradients are for atoms at rest. Vzz is the tensor's principal value of largest size. A coupling is the size of eQVzz/h, for the isotope's tabulated quadrupole moment Q (Stone, IAEA, INDC(NDS)-0833, 2021). A site's number counts its element's sites in the structure's order.", "Spin–orbit coupling is left out, which can move the gradients at and beside Ir. In our tests it moved some heavy elements' by next to nothing, and Bi's in Bi₂Se₃ by over half.", "The remaining notes are on the crystal's structure and ground state.", "r²SCAN puts the magnetic metals Cr, Fe and Co too low in energy beside many of their compounds, so one that has been made can seem unstable, most of all where that element is among its competing phases."], "caution": "Some of these results are doubtful; see the notes after them.", "values": {"sites": {"Y1": {"Vzz_1e21_V_per_m2": -8.9, "asymmetry": 0.86}, "Y2": {"Vzz_1e21_V_per_m2": -10.3, "asymmetry": 0.5}, "Co": {"Vzz_1e21_V_per_m2": -1.71, "asymmetry": 0.97, "isotope": "59Co", "quadrupole_coupling_size_MHz": 17.4, "highest_NQR_line_MHz": 3.34}, "Ir": {"Vzz_1e21_V_per_m2": 7.04, "asymmetry": 0.17, "Vzz_axis": "along c (towards a neighbouring Y)", "isotope": "191Ir", "quadrupole_coupling_size_MHz": 139, "highest_NQR_line_MHz": 69.8}, "Al1": {"Vzz_1e21_V_per_m2": 2.73, "asymmetry": 0.16, "isotope": "27Al", "quadrupole_coupling_size_MHz": 9.68, "highest_NQR_line_MHz": 2.89}, "Al2": {"Vzz_1e21_V_per_m2": 2.66, "asymmetry": 0.2, "isotope": "27Al", "quadrupole_coupling_size_MHz": 9.44, "highest_NQR_line_MHz": 2.81}}}, "structure": {"cell": {"a": 7.063, "b": 4.081, "c": 10.21}, "sites": [["Y", "2a", 0, 0, 0], ["Y", "2b", 0.5, 0, 0.1218], ["Co", "2a", 0, 0, 0.273], ["Ir", "2b", 0.5, 0, 0.8427], ["Al", "4c", 0.1857, 0, 0.72], ["Al", "4c", 0.2966, 0, 0.3953]], "relaxed_in": "r²SCAN", "starting_structure": "a calculated one from the Open Quantum Materials Database"}, "ground_state": {"method": "r²SCAN", "program": "dft", "energy_above_hull_meV_per_atom": 53, "magnetic_order": "none"}, "notes_on_the_results": {"notes": ["By Löwdin's projections in the DFT code, Ir's d orbitals hold 8.22 electrons, and dxy + dx²−y² − (dxz + dyz)/2 − dz² is −0.02, with z along the axis of Vzz. These counts move charge from anions to cations, so they compare only between sites with like neighbours, and to about 0.03 electron. A positive imbalance makes Vzz more positive, but uneven p orbitals, which aren't counted, often outweigh it.", "The gradient at Ir is less sure than the known error says.", "At Y1, Y2, Co, Al1 and Al2, a coarser mesh of k-points may change the gradient by up to a quarter, or by 0.04 × 10²¹ V/m² where it is small.", "Where the asymmetry is near 1, Vzz's sign and axis say little."]}, "run_times": {"this_property": ["r²SCAN single point with electric field gradients (8 atoms, 2,560 k-points): 98 s on 4 vCPUs (Intel Xeon).", "r²SCAN single point with electric field gradients on a coarser k-mesh as a check (8 atoms, 1,344 k-points): 75 s on 4 vCPUs (Intel Xeon).", "r²SCAN single point (8 atoms, 600 k-points): 36 s on 4 vCPUs (AMD EPYC).", "Together these used 14 vCPU-minutes."]}}